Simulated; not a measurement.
{"formula": "BaSn2F11", "space_group": "Cmmm", "property": "magnetic ordering temperature, exchange couplings and magnons", "method": {"name": "r²SCAN fit to collinear orders' energies, with a classical Monte Carlo", "program": "The DFT code and UppASD 6.0.2", "known_error": "Our tests had too few crystals with such spins to give its error."}, "notes": ["These values belong to the calculated collinear order, which may well not be the real one, and another order would have others.", "The couplings are from the energies of collinear orders, with the relaxed crystal held. 12 runs were made, in cells of up to 56 atoms. The k-meshes have 12 to 27 points.", "An element's sites are numbered as they come in the structure.", "The values leave out spin–orbit coupling.", "The remaining notes are on the crystal's structure and ground state.", "Where the moments lie on non-metals, the gap in r²SCAN can be far narrower than a hybrid functional's.", "r²SCAN can choose the wrong magnetic order, or give one to a crystal that really has none."], "caution": "Some of these results are doubtful; see the notes after them.", "values": {"curie_temperature_K": null}, "structure": {"cell": {"a": 7.845, "b": 11.577, "c": 5.826}, "sites": [["Ba", "2a", 0, 0, 0], ["Sn", "4f", 0.25, 0.25, 0.5], ["F", "2c", 0.5, 0, 0.5], ["F", "4j", 0, 0.3054, 0.5], ["F", "16r", 0.1906, 0.1382, 0.2654]], "relaxed_in": "r²SCAN", "starting_structure": "a calculated one from the Alexandria database"}, "ground_state": {"method": "r²SCAN", "program": "dft", "energy_above_hull_meV_per_atom": 51, "magnetic_order": "ferromagnetic", "kind_of_order_is_decided_in_this_method": false}, "notes_on_the_results": {"notes": ["No d or f shell in it has a moment of over 0.25 μB, so the model takes the atoms with the largest moments for its spins. Such moments needn't act as rigid spins, so its temperatures may be far off.", "They are fitted to E = −Σ J e·e over pairs of unit vectors, so a positive J favours parallel spins. There are 4 couplings, out to 9.1 Å, which take in those of longer bonds. Of the couplings, 2 are too small to tell from none, and taken as none. The fit misses the energies by 0.00 meV per spin, where those energies span 0.02 meV per spin. The spins are F1 1.0 μB, by the orders' net moments.", "No coupling reaches 0.01 meV, so its spins are as good as free, and there are no values.", "The remaining notes are on the crystal's structure and ground state.", "The crystal's relaxation moved far from the starting structure.", "The crystal's relaxation began in space group Ibam with 28 atoms in the primitive cell, and ended within 0.03 Å of the higher symmetry of space group Cmmm.", "The magnetic order is undecided, since the lowest states are too close to rank with confidence."]}, "run_times": {"this_property": ["r²SCAN single point, 12 runs (spin-polarised): from 8 s (28 atoms, 3×3×3 k-mesh) to 21 s (56 atoms, 12 k-points) on 16 vCPUs (AMD EPYC), summing to 3.2 min."]}}